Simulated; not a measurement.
{"formula": "SrZrNbIr2", "space_group": "I-4m2", "property": "Mössbauer parameters", "of": {"nucleus": "193Ir"}, "method": {"name": "r²SCAN", "program": "dft", "known_error": "These runs use's own PAW data, which differ from the ground state's."}, "notes": ["Spin–orbit coupling is left out, which can move the gradients at and beside Ir. In our tests it moved some heavy elements' by next to nothing, and Bi's in Bi₂Se₃ by over half."], "structure": {"cell": {"a": 4.543, "c": 10.714}, "sites": [["Sr", "2a", 0, 0, 0], ["Zr", "2c", 0, 0.5, 0.25], ["Nb", "2d", 0, 0.5, 0.75], ["Ir", "4e", 0, 0, 0.3769]], "relaxed_in": "r²SCAN", "starting_structure": "a calculated one from the Alexandria database"}, "values": {"sites": {"Ir": {"isomer_shift_mm_per_s": 2.78, "quadrupole_splitting_mm_per_s": -3.9, "Vzz_1e21_V_per_m2": -24.8, "asymmetry": 0.34, "Vzz_axis": "along c (towards a neighbouring Ir)"}}}, "ground_state": {"method": "r²SCAN", "program": "dft", "energy_above_hull_meV_per_atom": 14, "magnetic_order": "none"}, "notes_on_the_results": {"notes": ["The parameters are for atoms at rest. Velocities are for the γ ray of 73 keV. The splitting has the sign of eQVzz, for the ground level's tabulated quadrupole moment Q of +751 mb (Stone, IAEA, INDC(NDS)-0833, 2021).", "By Löwdin's projections in the DFT code, Ir's d orbitals hold 7.94 electrons, and dxy + dx²−y² − (dxz + dyz)/2 − dz² is 0.00, with z along the axis of Vzz. These counts move charge from anions to cations, so they compare only between sites with like neighbours, and to about 0.03 electron. A positive imbalance makes Vzz more positive, but uneven p orbitals, which aren't counted, often outweigh it.", "The isomer shift is against Ir metal, from the density at the nucleus by a straight line that is fitted to the measured shifts of 7 sites. So few sites make the known error itself unsure, and five of them are complex ions, which we calculated in salts of our own choice."]}, "run_times": {"this_property": ["r²SCAN single point with electric field gradients (5 atoms, 3,888 k-points): 2.1 min on 4 vCPUs (Intel Xeon).", "r²SCAN single point with electric field gradients on a coarser k-mesh as a check (5 atoms, 1,600 k-points): 30 s on 4 vCPUs (Intel Xeon).", "r²SCAN single point (5 atoms, 864 k-points): 22 s on 4 vCPUs (AMD EPYC).", "Together these used 12 vCPU-minutes."]}}